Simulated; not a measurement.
{"series": "ZrO2 with n Ca on cation sites and n W on cation sites, in a cell of 32 formula units, stress-free", "what_changes": "the number n", "about": "These values are gathered from the members' own records, and the series may have further members that aren't given here. A pair of members is compared in the methods that have both. The methods disagree on it if two put it in opposite orders, each by more than any stated margin, and it's otherwise too close to tell if one is within that margin. Signs are counted likewise. A percentage is null where the mean size is within the margin. Agreement between methods doesn't show that they're right.", "quantities": [{"quantity": "the monoclinic (P2₁/c) phase's energy over the polar phase's, in meV per formula unit", "methods_and_checks": ["DFT, from structures that the learned potential PET-MAD proposed. Each semilocal functional has its own relaxations, and any other method is a single point on those of r²SCAN+rVV10. The nearest checks against measurements follow, for r²SCAN+rVV10. The tetragonal phase's energy over the monoclinic's at 0 K, against the heats of that change in hot HfO2 and ZrO2: 28% too high on 2 values (mark 30%); the change is 98% off. This missed our marks. Whether the dopants with which one lab found a high remanent polarisation (Y, La, Sr, Ba, Nd, Sm and Er) favour polar over monoclinic HfO2, at 6.25%, more than those with a low one (Al, Ga, In, Mg, Co and Ni): 42 of 42 pairs go the right way. This met our marks. The order within either group wasn't tested. Which way HfO2's phases move with more Y, Sr, Ba, Mg or Ce, against experiment: 5 of 6 go the right way. This met our marks. The wrong one is Mg's."], "members": [{"member": "n = 0 (Zr32O64)", "r²SCAN+rVV10": -34.2, "r²SCAN": -50.4, "PBEsol": -52.7, "LDA": -39.5, "HSE06": -62.7, "RPA@r²SCAN": -39.3}, {"member": "n = 1 (Zr30CaWO64)", "r²SCAN+rVV10": -29.4, "r²SCAN": -44.2, "PBEsol": -47.4, "LDA": -35.2, "HSE06": -54.8}, {"member": "n = 2 (Zr28Ca2W2O64)", "r²SCAN+rVV10": -23.6, "r²SCAN": -38.3, "PBEsol": -41.9, "LDA": -29.6, "HSE06": -48.5}], "agreement": {"margin": 2.0, "all methods": {"on_each_member's_sign": {"agree": 3, "disagree": 0}, "on_each_pair's_order": {"agree": 3, "disagree": 0}}, "r²SCAN against r²SCAN+rVV10": {"on_each_member's_sign": {"agree": 3, "disagree": 0}, "on_each_pair's_order": {"agree": 3, "disagree": 0}, "mean_difference": -15.2, "mean_absolute_difference_as_percent_of_the_mean_size": 52.4, "mean_absolute_difference_in_changes_between_members_as_percent_of_their_mean_size": 14.2}, "PBEsol against r²SCAN+rVV10": {"on_each_member's_sign": {"agree": 3, "disagree": 0}, "on_each_pair's_order": {"agree": 3, "disagree": 0}, "mean_difference": -18.3, "mean_absolute_difference_as_percent_of_the_mean_size": 62.8, "mean_absolute_difference_in_changes_between_members_as_percent_of_their_mean_size": 4.7}, "LDA against r²SCAN+rVV10": {"on_each_member's_sign": {"agree": 3, "disagree": 0}, "on_each_pair's_order": {"agree": 3, "disagree": 0}, "mean_difference": -5.7, "mean_absolute_difference_as_percent_of_the_mean_size": 19.6, "mean_absolute_difference_in_changes_between_members_as_percent_of_their_mean_size": 6.6}, "HSE06 against r²SCAN+rVV10": {"on_each_member's_sign": {"agree": 3, "disagree": 0}, "on_each_pair's_order": {"agree": 3, "disagree": 0}, "mean_difference": -26.3, "mean_absolute_difference_as_percent_of_the_mean_size": 90.4, "mean_absolute_difference_in_changes_between_members_as_percent_of_their_mean_size": 34.0}}}, {"quantity": "the tetragonal (P4₂/nmc) phase's energy over the polar phase's, in meV per formula unit", "methods_and_checks": ["DFT, from structures that the learned potential PET-MAD proposed. Each semilocal functional has its own relaxations, and any other method is a single point on those of r²SCAN+rVV10. The nearest checks against measurements follow, for r²SCAN+rVV10. The tetragonal phase's energy over the monoclinic's at 0 K, against the heats of that change in hot HfO2 and ZrO2: 28% too high on 2 values (mark 30%); the change is 98% off. This missed our marks. Whether the dopants with which one lab found a high remanent polarisation (Y, La, Sr, Ba, Nd, Sm and Er) favour polar over monoclinic HfO2, at 6.25%, more than those with a low one (Al, Ga, In, Mg, Co and Ni): 42 of 42 pairs go the right way. This met our marks. The order within either group wasn't tested. Which way HfO2's phases move with more Y, Sr, Ba, Mg or Ce, against experiment: 5 of 6 go the right way. This met our marks. The wrong one is Mg's."], "members": [{"member": "n = 0 (Zr32O64)", "r²SCAN+rVV10": 26.8, "r²SCAN": 30.4, "PBEsol": 26.0, "LDA": 10.1, "HSE06": 31.7, "RPA@r²SCAN": 24.3}, {"member": "n = 1 (Zr30CaWO64)", "r²SCAN+rVV10": 12.0, "r²SCAN": 14.0, "PBEsol": 13.6, "LDA": -0.4, "HSE06": 15.6}, {"member": "n = 2 (Zr28Ca2W2O64)", "r²SCAN+rVV10": -7.6, "r²SCAN": -8.6, "PBEsol": -3.0, "LDA": -11.9, "HSE06": -8.9}], "agreement": {"margin": 2.0, "all methods": {"on_each_member's_sign": {"agree": 2, "disagree": 0, "too_close_to_tell": 1}, "on_each_pair's_order": {"agree": 3, "disagree": 0}}, "r²SCAN against r²SCAN+rVV10": {"on_each_member's_sign": {"agree": 3, "disagree": 0}, "on_each_pair's_order": {"agree": 3, "disagree": 0}, "mean_difference": 1.53, "mean_absolute_difference_as_percent_of_the_mean_size": 14.2, "mean_absolute_difference_in_changes_between_members_as_percent_of_their_mean_size": 13.4}, "PBEsol against r²SCAN+rVV10": {"on_each_member's_sign": {"agree": 3, "disagree": 0}, "on_each_pair's_order": {"agree": 3, "disagree": 0}, "mean_difference": 1.8, "mean_absolute_difference_as_percent_of_the_mean_size": 15.1, "mean_absolute_difference_in_changes_between_members_as_percent_of_their_mean_size": 15.7}, "LDA against r²SCAN+rVV10": {"on_each_member's_sign": {"agree": 2, "disagree": 0, "too_close_to_tell": 1}, "on_each_pair's_order": {"agree": 3, "disagree": 0}, "mean_difference": -11.1, "mean_absolute_difference_as_percent_of_the_mean_size": 72.0, "mean_absolute_difference_in_changes_between_members_as_percent_of_their_mean_size": 36.0}, "HSE06 against r²SCAN+rVV10": {"on_each_member's_sign": {"agree": 3, "disagree": 0}, "on_each_pair's_order": {"agree": 3, "disagree": 0}, "mean_difference": 2.4, "mean_absolute_difference_as_percent_of_the_mean_size": 21.1, "mean_absolute_difference_in_changes_between_members_as_percent_of_their_mean_size": 18.0}}}, {"quantity": "the polar phase's gap, in eV", "methods_and_checks": ["DFT, from structures that the learned potential PET-MAD proposed. Each semilocal functional has its own relaxations, and any other method is a single point on those of r²SCAN+rVV10. The gap counts a defect's level. The nearest checks against measurements follow. The HSE06 gap, against a film of Hf0.5Zr0.5O2: 6% too high on 1 value (mark 10%). This met our marks."], "members": [{"member": "n = 0 (Zr32O64)", "r²SCAN+rVV10": 4.4, "r²SCAN": 4.4, "PBEsol": 3.87, "LDA": 3.9, "HSE06": 5.52, "G₀W₀@r²SCAN": 5.76}, {"member": "n = 1 (Zr30CaWO64)", "r²SCAN+rVV10": 2.89, "r²SCAN": 2.93, "PBEsol": 2.53, "LDA": 2.49, "HSE06": 3.93}, {"member": "n = 2 (Zr28Ca2W2O64)", "r²SCAN+rVV10": 2.98, "r²SCAN": 3.02, "PBEsol": 2.61, "LDA": 2.58, "HSE06": 4.03}], "agreement": {"margin": 0.03, "all methods": {"on_each_member's_sign": {"agree": 3, "disagree": 0}, "on_each_pair's_order": {"agree": 3, "disagree": 0}}, "r²SCAN against r²SCAN+rVV10": {"on_each_member's_sign": {"agree": 3, "disagree": 0}, "on_each_pair's_order": {"agree": 3, "disagree": 0}, "mean_difference": 0.0267, "mean_absolute_difference_as_percent_of_the_mean_size": 0.8, "mean_absolute_difference_in_changes_between_members_as_percent_of_their_mean_size": 2.6}, "PBEsol against r²SCAN+rVV10": {"on_each_member's_sign": {"agree": 3, "disagree": 0}, "on_each_pair's_order": {"agree": 3, "disagree": 0}, "mean_difference": -0.42, "mean_absolute_difference_as_percent_of_the_mean_size": 12.3, "mean_absolute_difference_in_changes_between_members_as_percent_of_their_mean_size": 11.3}, "LDA against r²SCAN+rVV10": {"on_each_member's_sign": {"agree": 3, "disagree": 0}, "on_each_pair's_order": {"agree": 3, "disagree": 0}, "mean_difference": -0.433, "mean_absolute_difference_as_percent_of_the_mean_size": 12.7, "mean_absolute_difference_in_changes_between_members_as_percent_of_their_mean_size": 6.6}, "HSE06 against r²SCAN+rVV10": {"on_each_member's_sign": {"agree": 3, "disagree": 0}, "on_each_pair's_order": {"agree": 3, "disagree": 0}, "mean_difference": 1.07, "mean_absolute_difference_as_percent_of_the_mean_size": 31.3, "mean_absolute_difference_in_changes_between_members_as_percent_of_their_mean_size": 5.3}}}, {"quantity": "the barrier to uniform reversal by the tetragonal structure, in meV per formula unit", "methods_and_checks": ["DFT, from structures that the learned potential PET-MAD proposed. Each semilocal functional has its own relaxations, and any other method is a single point on those of r²SCAN+rVV10. A barrier is its top over the starting state, so it leaves out the larger climb from any lower structure on the way. Barriers have no measured values. The nearest checks against measurements follow, for r²SCAN+rVV10. The steepest slope of a uniform reversal's energy against its polarisation, on the route where it's least, against the coercive fields along c of (111) HfO2 films with Ce, Y or Zr: 7.7 times as large on 5 values (mark 50%). This missed our marks. Films switch by nuclei and moving walls."], "members": [{"member": "n = 0 (Zr32O64)", "r²SCAN+rVV10": 42.2, "r²SCAN": 40.8, "PBEsol": 41.5, "LDA": 39.0, "HSE06": 41.1, "RPA@r²SCAN": 45.6}, {"member": "n = 1 (Zr30CaWO64)", "r²SCAN+rVV10": 34.7, "r²SCAN": 33.0, "PBEsol": 31.5, "LDA": 32.0, "HSE06": 32.3}, {"member": "n = 2 (Zr28Ca2W2O64)", "r²SCAN+rVV10": 22.1, "r²SCAN": 17.2, "PBEsol": 23.6, "LDA": 24.2, "HSE06": 17.0}], "agreement": {"margin": 2.0, "all methods": {"on_each_member's_sign": {"agree": 3, "disagree": 0}, "on_each_pair's_order": {"agree": 3, "disagree": 0}}, "r²SCAN against r²SCAN+rVV10": {"on_each_member's_sign": {"agree": 3, "disagree": 0}, "on_each_pair's_order": {"agree": 3, "disagree": 0}, "mean_difference": -2.67, "mean_absolute_difference_as_percent_of_the_mean_size": 8.1, "mean_absolute_difference_in_changes_between_members_as_percent_of_their_mean_size": 17.4}, "PBEsol against r²SCAN+rVV10": {"on_each_member's_sign": {"agree": 3, "disagree": 0}, "on_each_pair's_order": {"agree": 3, "disagree": 0}, "mean_difference": -0.8, "mean_absolute_difference_as_percent_of_the_mean_size": 5.5, "mean_absolute_difference_in_changes_between_members_as_percent_of_their_mean_size": 23.4}, "LDA against r²SCAN+rVV10": {"on_each_member's_sign": {"agree": 3, "disagree": 0}, "on_each_pair's_order": {"agree": 3, "disagree": 0}, "mean_difference": -1.27, "mean_absolute_difference_as_percent_of_the_mean_size": 8.1, "mean_absolute_difference_in_changes_between_members_as_percent_of_their_mean_size": 26.4}, "HSE06 against r²SCAN+rVV10": {"on_each_member's_sign": {"agree": 3, "disagree": 0}, "on_each_pair's_order": {"agree": 3, "disagree": 0}, "mean_difference": -2.87, "mean_absolute_difference_as_percent_of_the_mean_size": 8.7, "mean_absolute_difference_in_changes_between_members_as_percent_of_their_mean_size": 19.9}}}, {"quantity": "the barrier to uniform reversal across the cation planes, in meV per formula unit", "methods_and_checks": ["DFT, from structures that the learned potential PET-MAD proposed. Each semilocal functional has its own relaxations, and any other method is a single point on those of r²SCAN+rVV10. A barrier is its top over the starting state, so it leaves out the larger climb from any lower structure on the way. Barriers have no measured values. The nearest checks against measurements follow, for r²SCAN+rVV10. The steepest slope of a uniform reversal's energy against its polarisation, on the route where it's least, against the coercive fields along c of (111) HfO2 films with Ce, Y or Zr: 7.7 times as large on 5 values (mark 50%). This missed our marks. Films switch by nuclei and moving walls."], "members": [{"member": "n = 0 (Zr32O64)", "r²SCAN+rVV10": 129.1, "r²SCAN": 142.4, "PBEsol": 134.8, "LDA": 130.7, "HSE06": 163.8, "RPA@r²SCAN": 144.0}, {"member": "n = 1 (Zr30CaWO64)", "r²SCAN+rVV10": 129.3, "r²SCAN": 141.8, "PBEsol": 133.6, "LDA": 130.5, "HSE06": 162.0}, {"member": "n = 2 (Zr28Ca2W2O64)", "r²SCAN+rVV10": 118.5, "r²SCAN": 130.1, "PBEsol": 123.4, "LDA": 121.2, "HSE06": 149.9}], "agreement": {"margin": 2.0, "all methods": {"on_each_member's_sign": {"agree": 3, "disagree": 0}, "on_each_pair's_order": {"agree": 2, "disagree": 0, "too_close_to_tell": 1}}, "r²SCAN against r²SCAN+rVV10": {"on_each_member's_sign": {"agree": 3, "disagree": 0}, "on_each_pair's_order": {"agree": 2, "disagree": 0, "too_close_to_tell": 1}, "mean_difference": 12.5, "mean_absolute_difference_as_percent_of_the_mean_size": 9.9, "mean_absolute_difference_in_changes_between_members_as_percent_of_their_mean_size": 15.7}, "PBEsol against r²SCAN+rVV10": {"on_each_member's_sign": {"agree": 3, "disagree": 0}, "on_each_pair's_order": {"agree": 2, "disagree": 0, "too_close_to_tell": 1}, "mean_difference": 4.97, "mean_absolute_difference_as_percent_of_the_mean_size": 4.0, "mean_absolute_difference_in_changes_between_members_as_percent_of_their_mean_size": 13.0}, "LDA against r²SCAN+rVV10": {"on_each_member's_sign": {"agree": 3, "disagree": 0}, "on_each_pair's_order": {"agree": 2, "disagree": 0, "too_close_to_tell": 1}, "mean_difference": 1.83, "mean_absolute_difference_as_percent_of_the_mean_size": 1.5, "mean_absolute_difference_in_changes_between_members_as_percent_of_their_mean_size": 13.9}, "HSE06 against r²SCAN+rVV10": {"on_each_member's_sign": {"agree": 3, "disagree": 0}, "on_each_pair's_order": {"agree": 2, "disagree": 0, "too_close_to_tell": 1}, "mean_difference": 32.9, "mean_absolute_difference_as_percent_of_the_mean_size": 26.2, "mean_absolute_difference_in_changes_between_members_as_percent_of_their_mean_size": 30.6}}}, {"quantity": "the barrier on the lowest free path found, in meV per formula unit", "methods_and_checks": ["DFT, from structures that the learned potential PET-MAD proposed. Each semilocal functional has its own relaxations, and any other method is a single point on those of r²SCAN+rVV10. A barrier is its top over the starting state, so it leaves out the larger climb from any lower structure on the way. On a free path the rows of atoms needn't reverse in step, so its barrier depends on the cell's size. The main method is r²SCAN+rVV10. The other methods have only the saddle that is highest in the main one. Barriers have no measured values. The nearest checks against measurements follow, for r²SCAN+rVV10. The steepest slope of a uniform reversal's energy against its polarisation, on the route where it's least, against the coercive fields along c of (111) HfO2 films with Ce, Y or Zr: 7.7 times as large on 5 values (mark 50%). This missed our marks. Films switch by nuclei and moving walls."], "members": [{"member": "n = 0 (Zr32O64)", "note": "Its rows are in step at its top.", "r²SCAN+rVV10": 42.2, "r²SCAN": 40.8, "PBEsol": 41.6, "LDA": 38.3, "HSE06": 40.9}, {"member": "n = 1 (Zr30CaWO64)", "r²SCAN+rVV10": 20.2, "r²SCAN": 16.6, "PBEsol": 21.1, "LDA": 20.1, "HSE06": 14.7}, {"member": "n = 2 (Zr28Ca2W2O64)", "note": "Its own record lists a doubt. On the free path HSE06 has only a point at the r²SCAN+rVV10 top, and is much lower there. Its own top may lie elsewhere on that path and be higher.", "r²SCAN+rVV10": 14.0, "r²SCAN": 7.7, "PBEsol": 16.1, "LDA": 16.9, "HSE06": 5.7}], "agreement": {"margin": 2.0, "all methods": {"on_each_member's_sign": {"agree": 3, "disagree": 0}, "on_each_pair's_order": {"agree": 3, "disagree": 0}}, "r²SCAN against r²SCAN+rVV10": {"on_each_member's_sign": {"agree": 3, "disagree": 0}, "on_each_pair's_order": {"agree": 3, "disagree": 0}, "mean_difference": -3.77, "mean_absolute_difference_as_percent_of_the_mean_size": 14.8, "mean_absolute_difference_in_changes_between_members_as_percent_of_their_mean_size": 17.4}, "PBEsol against r²SCAN+rVV10": {"on_each_member's_sign": {"agree": 3, "disagree": 0}, "on_each_pair's_order": {"agree": 3, "disagree": 0}, "mean_difference": 0.8, "mean_absolute_difference_as_percent_of_the_mean_size": 4.7, "mean_absolute_difference_in_changes_between_members_as_percent_of_their_mean_size": 9.6}, "LDA against r²SCAN+rVV10": {"on_each_member's_sign": {"agree": 3, "disagree": 0}, "on_each_pair's_order": {"agree": 3, "disagree": 0}, "mean_difference": -0.367, "mean_absolute_difference_as_percent_of_the_mean_size": 9.0, "mean_absolute_difference_in_changes_between_members_as_percent_of_their_mean_size": 24.1}, "HSE06 against r²SCAN+rVV10": {"on_each_member's_sign": {"agree": 3, "disagree": 0}, "on_each_pair's_order": {"agree": 3, "disagree": 0}, "mean_difference": -5.03, "mean_absolute_difference_as_percent_of_the_mean_size": 19.8, "mean_absolute_difference_in_changes_between_members_as_percent_of_their_mean_size": 24.8}}}, {"quantity": "the polarisation that reverses by the tetragonal structure, in μC/cm²", "methods_and_checks": ["DFT, from structures that the learned potential PET-MAD proposed. Each semilocal functional has its own relaxations, and any other method is a single point on those of r²SCAN+rVV10. The nearest checks against measurements follow, for r²SCAN+rVV10. The polarisation by the tetragonal route, against spontaneous ones inferred from Y-doped HfO2 films: 12% off on 3 values (mark 20%). This met our marks. That polarisation, against √3 times the remanent one of (111) HfO2 films with Ce, Y or Zr: 2.1 times as large on 5 values (mark 20%); the changes are 46% off; 2 of 2 go the right way. This missed our marks. A remanent value counts only the part of a film that is polar and switches."], "members": [{"member": "n = 0 (Zr32O64)", "r²SCAN+rVV10": 53.7, "r²SCAN": 51.7, "PBEsol": 54.5, "LDA": 56.4}, {"member": "n = 1 (Zr30CaWO64)", "r²SCAN+rVV10": 52.9, "r²SCAN": 50.2, "PBEsol": 53.6, "LDA": 56.0}, {"member": "n = 2 (Zr28Ca2W2O64)", "r²SCAN+rVV10": 52.5, "r²SCAN": 49.7, "PBEsol": 53.1, "LDA": 55.6}], "agreement": {"margin": 0.3, "all methods": {"on_each_member's_sign": {"agree": 3, "disagree": 0}, "on_each_pair's_order": {"agree": 3, "disagree": 0}}, "r²SCAN against r²SCAN+rVV10": {"on_each_member's_sign": {"agree": 3, "disagree": 0}, "on_each_pair's_order": {"agree": 3, "disagree": 0}, "mean_difference": -2.5, "mean_absolute_difference_as_percent_of_the_mean_size": 4.7, "mean_absolute_difference_in_changes_between_members_as_percent_of_their_mean_size": 66.7}, "PBEsol against r²SCAN+rVV10": {"on_each_member's_sign": {"agree": 3, "disagree": 0}, "on_each_pair's_order": {"agree": 3, "disagree": 0}, "mean_difference": 0.7, "mean_absolute_difference_as_percent_of_the_mean_size": 1.3, "mean_absolute_difference_in_changes_between_members_as_percent_of_their_mean_size": 16.7}, "LDA against r²SCAN+rVV10": {"on_each_member's_sign": {"agree": 3, "disagree": 0}, "on_each_pair's_order": {"agree": 3, "disagree": 0}, "mean_difference": 2.97, "mean_absolute_difference_as_percent_of_the_mean_size": 5.6, "mean_absolute_difference_in_changes_between_members_as_percent_of_their_mean_size": 33.3}}}, {"quantity": "the polarisation that reverses across the cation planes, in μC/cm²", "methods_and_checks": ["DFT, from structures that the learned potential PET-MAD proposed. Each semilocal functional has its own relaxations, and any other method is a single point on those of r²SCAN+rVV10. The nearest checks against measurements follow, for r²SCAN+rVV10. The polarisation by the tetragonal route, against spontaneous ones inferred from Y-doped HfO2 films: 12% off on 3 values (mark 20%). This met our marks. That polarisation, against √3 times the remanent one of (111) HfO2 films with Ce, Y or Zr: 2.1 times as large on 5 values (mark 20%); the changes are 46% off; 2 of 2 go the right way. This missed our marks. A remanent value counts only the part of a film that is polar and switches."], "members": [{"member": "n = 0 (Zr32O64)", "r²SCAN+rVV10": 66.5, "r²SCAN": 67.8, "PBEsol": 66.2, "LDA": 66.1}, {"member": "n = 1 (Zr30CaWO64)", "r²SCAN+rVV10": 67.2, "r²SCAN": 69.2, "PBEsol": 67.1, "LDA": 66.6}, {"member": "n = 2 (Zr28Ca2W2O64)", "r²SCAN+rVV10": 67.2, "r²SCAN": 69.2, "PBEsol": 67.1, "LDA": 66.7}], "agreement": {"margin": 0.3, "all methods": {"on_each_member's_sign": {"agree": 3, "disagree": 0}, "on_each_pair's_order": {"agree": 2, "disagree": 0, "too_close_to_tell": 1}}, "r²SCAN against r²SCAN+rVV10": {"on_each_member's_sign": {"agree": 3, "disagree": 0}, "on_each_pair's_order": {"agree": 2, "disagree": 0, "too_close_to_tell": 1}, "mean_difference": 1.77, "mean_absolute_difference_as_percent_of_the_mean_size": 2.6, "mean_absolute_difference_in_changes_between_members_as_percent_of_their_mean_size": 100.0}, "PBEsol against r²SCAN+rVV10": {"on_each_member's_sign": {"agree": 3, "disagree": 0}, "on_each_pair's_order": {"agree": 2, "disagree": 0, "too_close_to_tell": 1}, "mean_difference": -0.167, "mean_absolute_difference_as_percent_of_the_mean_size": 0.2, "mean_absolute_difference_in_changes_between_members_as_percent_of_their_mean_size": 28.6}, "LDA against r²SCAN+rVV10": {"on_each_member's_sign": {"agree": 3, "disagree": 0}, "on_each_pair's_order": {"agree": 2, "disagree": 0, "too_close_to_tell": 1}, "mean_difference": -0.5, "mean_absolute_difference_as_percent_of_the_mean_size": 0.7, "mean_absolute_difference_in_changes_between_members_as_percent_of_their_mean_size": 28.6}}}]}